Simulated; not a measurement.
{"formula": "Bi6ZnO7(PO4)2", "space_group": "C2", "property": "point defect", "of": {"defect": "Zn vacancy"}, "method": {"name": "r²SCAN supercell at one k-point, searched from several starting structures in PBEsol, corrected for its size, and set against HSE06's band edges", "program": "VASP 6.6.1, with our DFT code for the band edges and the permittivity, and pydefect 0.10.1 for the correction", "known_error": "This sort of defect wasn't checked systematically, but donors' levels deeper than 0.1 eV were 0.4 eV from measured ones on average, and anion vacancies' 0.6 eV; formation energies were 0.5 eV off for Schottky and Frenkel pairs, nearly all in halides, and a like calculation of neutral oxygen vacancies was 0.8 eV off."}, "notes": ["Charges from +4 to −2 were calculated, in a supercell of 144 atoms whose images lie 11.2 Å apart. There, at one mean-value k-point, away from Γ, VASP relaxed 54 defect structures with PBEsol, and then, with r²SCAN, the best at each charge that the defect held. A relaxation stops, often at its first step in the second functional, once it is predicted to gain under 4 meV more in the first or 8 meV in the second, and that gain is counted. One that runs out of steps may have up to 50 meV left. The size correction (after Kumagai and Oba) uses a static permittivity of 20 to 38 by axis.", "At a charge of 0 or above, the vacancy's holes can bond the anions around it in many ways. So further starting structures brought those anions together, or moved one towards the empty site. The most promising new structures, if any, were also relaxed in r²SCAN, and count where it finds them clearly lower. A still lower one isn't ruled out.", "Each charge's spin was chosen at a k-point that splits degenerate levels, and in PBEsol unless another came close there, so a higher one may be the true one. Only the nearest neighbours are listed, so longer bonds may be left out. In such a compound of Bi, HSE06's gap may be too wide as well as too narrow, and the levels' depths err with it. The edges' error also passes into the formation energies of charged states, and of those with a shallow or localised carrier.", "The remaining notes are on the crystal's structure and ground state.", "With spin–orbit coupling a gap in r²SCAN is usually too narrow, so it needn't be nearer the real one than the gap without."], "caution": "Some of these results are doubtful; see the notes after them.", "values": {"host_band_gap_eV": 4.06, "stable_charges": null, "transition_levels": [{"charges": "+2/+1", "above_valence_band_eV": 1.38, "below_conduction_band_eV": 2.68}, {"charges": "+1/0", "above_valence_band_eV": null, "below_conduction_band_eV": null}, {"charges": "0/-2", "above_valence_band_eV": null, "below_conduction_band_eV": null}], "formation_energy_with_fermi_level_at_valence_band_top_eV": {"+2": -0.39, "+1": 0.99, "0": null, "-1": 4.23, "-2": 5.17}, "formation_energy_with_fermi_level_in_mid_gap_eV": 1.11, "growth_for_these_energies": {"favours_the_defect": "most", "chemical_potentials_from_elements_at_0_K_eV": {"Zn": -2.56}, "in_equilibrium_with": ["O₂ gas at 1000 K and 1 bar", "solid Bi₃O₃(PO₄) (structure by analogy)"]}, "opposite_growth": {"chemical_potentials_from_elements_at_0_K_eV": {"Zn": -1.02}, "in_equilibrium_with": ["elemental Bi", "solid ZnO from the Materials Project", "solid BiPO₄ from the Materials Project"], "adds_to_formation_energy_eV": 1.54}, "unpaired_electrons": {"+2": 2, "+1": 1, "0": 0, "-2": 0}}, "structure": {"cell": {"a": 15.232, "b": 5.456, "c": 17.123, "beta": 104.6}, "sites": [["Bi", "4c", 0.0219, 0, 0.4039], ["Bi", "4c", 0.0278, 0.543, 0.7444], ["Bi", "4c", 0.0709, 1.0072, 0.924], ["Bi", "4c", 0.0958, 0.5032, 0.0881], ["Bi", "4c", 0.1429, 0.0201, 0.244], ["Bi", "4c", 0.2083, 0.4855, 0.3904], ["Zn", "4c", 0.1893, 0.9761, 0.77], ["P", "4c", 0.1389, 0.4371, 0.5754], ["P", "4c", 0.2163, 0.4667, 0.8979], ["O", "2a", 0, 0.26, 0], ["O", "2a", 0, 0.7502, 0], ["O", "4c", 0.0229, 0.7373, 0.1612], ["O", "4c", 0.0327, 0.2333, 0.1595], ["O", "4c", 0.0516, 0.3837, 0.6044], ["O", "4c", 0.0688, 0.911, 0.7099], ["O", "4c", 0.0924, 0.7201, 0.3375], ["O", "4c", 0.0944, 0.2102, 0.3365], ["O", "4c", 0.1409, 0.2719, 0.5026], ["O", "4c", 0.1438, 0.7087, 0.5553], ["O", "4c", 0.1754, 0.6945, 0.8462], ["O", "4c", 0.176, 0.4502, 0.9706], ["O", "4c", 0.1808, 0.2386, 0.8438], ["O", "4c", 0.1795, -0.0239, 0.0835], ["O", "4c", 0.2063, 0.4034, 0.2646], ["O", "4c", 0.2222, 0.3598, 0.6449]], "relaxed_in": "r²SCAN", "starting_structure": "a calculated one from the Materials Project"}, "ground_state": {"method": "r²SCAN", "program": "our DFT code", "energy_above_hull_meV_per_atom": 0, "magnetic_order": "none"}, "notes_on_the_results": {"notes": ["Aligned by the mean electrostatic potential, HSE06's valence-band top lies 0.60 eV below r²SCAN's, and its conduction-band bottom 0.22 eV above r²SCAN's, whose gap is 3.24 eV with the supercell's settings. These values leave out spin–orbit coupling, which narrows the ground state's gap by 0.39 eV. Unless it is said below, a deep level stays put while those edges move, so its depth changes by that edge's shift.", "It isn't clear whether one of its orbitals shifts with a band edge from r²SCAN to HSE06, which leaves its level (+4/+2) unsettled.", "At a charge of −2, its 4 nearest O (at first 1.87 to 2.06 Å away) move by up to 0.3 Å outwards and 0.1 Å inwards. At a charge of +1, with one unpaired electron and 96% of the atoms' spin on two O, one O atom nearby moves 1.1 Å, and then has 1 O at 1.33 Å, while 3 other O atoms move 0.6 to 1.0 Å. At a charge of +2, with two unpaired electrons and 94% of the atoms' spin on two O, one O atom nearby moves 1.1 Å towards the site, and then has 1 O at 1.22 Å, while one other O atom moves 1.1 Å towards the site. At a charge of +4, one O atom nearby moves 2.1 Å, into the empty site, and then has 2 O at 1.32 to 1.55 Å.", "At a charge of 0 it or the atoms near it can rearrange, but the best such structure that was found misses being stable by 0.36 eV where it comes nearest: one O atom nearby moves 1.4 Å, and then has 1 O at 1.46 Å, while 2 other O atoms move 0.9 to 1.2 Å.", "The following capture's numbers are only for information, and aren't settled, since the energy of one of its two charges isn't. At a charge of +1 the defect can capture an electron from the conduction-band bottom, which frees 2.31 eV. The atoms then move, by 12.1 amu^½ Å in mass-weighted distance, and give 1.58 eV to phonons, so the emission peaks at 0.73 eV. Of that relaxation, 0.26 eV is the correction for the cell's size, mostly for the ions' polarisation beyond it. The motion and its forces are only those within the cell. By the forces that set off that motion, the phonons' mean energy is 64 meV, and so the Huang–Rhys factor is 25. That makes the band 0.75 eV wide at half its height in the cold, and 0.82 eV at 300 K. The two states' parabolas cross 0.08 eV up, which is the classical barrier to capture without light. Any error in HSE06's gap passes into these energies. This capture is at the level (+1/0), 1.75 eV above the valence-band top and 2.31 eV below the conduction-band bottom. That isn't among the levels above, since the state at a charge of 0 misses being stable by 0.36 eV where it comes nearest. In that state, one O atom nearby moves 1.4 Å, and then has 1 O at 1.46 Å, while 2 other O atoms move 0.9 to 1.2 Å.", "The energy at a charge of +4 turns on whether one of its orbitals shifts with a band edge from r²SCAN to HSE06, so neither that nor its levels are settled. The closed shell at a charge of 0 came out unstable beside a stable open one, from whose structure it wasn't started. So a lower form or spin of it may have been missed, and its energy and levels aren't settled. Whether a charge more positive than +2 is stable isn't known, since that turns on an energy that this method can't give.", "These numbers aren't settled, and are only for information. The charges that came out stable are +4, +2, +1 and −2. With the Fermi level at the valence-band top, the formation energy came out at −0.55 eV at a charge of +4, −0.14 eV at +3 and 2.74 eV at 0. Counted from the valence-band top, the runs put the level (+4/+2) at 0.08 eV and the level (+1/−2) at 1.39 eV.", "O₂ is taken as no richer than at 1000 K and 1 bar, and all else is at 0 K. With the Fermi level less than 0.19 eV above the valence-band top, or less than 1.47 eV below the conduction-band bottom, its energy is below zero, so it would form until it had pushed the Fermi level back.", "The remaining notes are on the crystal's structure and ground state.", "The ground state's band edges weren't searched for again with spin–orbit coupling, so its gap with that may be too wide.", "Without spin–orbit coupling, a wide gap in r²SCAN of an oxide of Bi is typically within about 10% of the measured edge of absorption."]}, "run_times": {"this_property": ["Our DFT code, r²SCAN single point, 2 runs (48 atoms): 20 s (25 k-points) and 49 s (80 k-points) on 16 vCPUs (AMD EPYC).", "Our DFT code, HSE06 single point with band energies (48 atoms, 12 k-points, bands at 5 k-points): 7.1 min on 32 vCPUs (AMD EPYC).", "Our DFT code, r²SCAN single point with band energies (48 atoms, 36 k-points, bands at 4 k-points): 28 s on 16 vCPUs (AMD EPYC).", "Our DFT code, r²SCAN DFPT Γ-point phonons, permittivity and Born charges with their ground state (48 atoms, 25 k-points, further k-points of its own for the field's response): 9.5 min on 16 vCPUs (AMD EPYC).", "pydefect, finite-size charge corrections, 54 runs: 2 to 4 s each on 4 vCPUs, summing to 2.8 min.", "Its runs, timed or not, include those on the perfect crystal, and any on an element, but not those behind its hull of competing phases."]}}